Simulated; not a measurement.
{"formula": "Na2PtF6", "space_group": "P4_2/mnm", "property": "effective masses", "method": {"name": "r²SCAN without spin–orbit coupling or phonons, as the bare bands' conductivity masses, averaged over each edge's carriers at 300 K", "program": "The DFT code and BoltzTraP2 26.3.1"}, "notes": ["A carrier's mass is the harmonic mean over directions.", "The distance to the next band is the least at one k-point, among the states within 0.1 eV of the edge.", "Spin–orbit coupling on its heavy atoms can change the masses markedly.", "Values are capped at 50 mₑ. A heavier mass is only rough, and the interpolation's noise can make it far too light.", "The remaining notes are on the crystal's structure and ground state.", "In our tests on compounds of Rh, Ir, Pd, Pt or Au with oxygen or a halogen, the gap in r²SCAN was typically 30 to 50% narrower than HSE06's, which may itself be too wide.", "With spin–orbit coupling a gap in r²SCAN is usually too narrow, so it needn't be nearer the real one than the gap without."], "caution": "Some of these results are doubtful; see the notes after them.", "structure": {"cell": {"a": 4.991, "c": 10.036}, "sites": [["Na", "4e", 0, 0, 0.3358], ["Pt", "2a", 0, 0, 0], ["F", "4f", 0.2756, 0.2756, 0], ["F", "8j", 0.3168, 0.3168, 0.3551]], "relaxed_in": "r²SCAN", "starting_structure": "a calculated one from the Alexandria database"}, "values": {"electron_mass_mₑ": 4.7, "electron_masses_by_direction_mₑ": {"in the ab plane": 3.2, "along c": "over 50"}, "electron_density_of_states_mass_mₑ": 9.9, "effective_density_of_conduction_states_at_300_K_per_cm3": 7.8e+20, "conduction_bottom_at": "M", "distance_to_the_next_conduction_band_eV": 0.0, "hole_mass_mₑ": 14, "hole_masses_by_direction_mₑ": {"in the ab plane": 9.3, "along c": "over 50"}, "hole_density_of_states_mass_mₑ": 19, "effective_density_of_valence_states_at_300_K_per_cm3": 2e+21, "valence_top_at": "M", "distance_to_the_next_valence_band_eV": 0.0}, "ground_state": {"method": "r²SCAN", "program": "dft", "energy_above_hull_meV_per_atom": 0, "magnetic_order": "none"}, "notes_on_the_results": {"notes": ["Electrons, whose edge lies at M: 3.18 mₑ in the ab plane and 190 along c, with a harmonic mean of 4.72. Their density-of-states mass, with all bands and valleys, is 9.93 mₑ. Two bands meet at the edge, to within 5 meV.", "Holes, whose edge lies at M: 9.35 mₑ in the ab plane and 160 along c, with a harmonic mean of 13.6. Their density-of-states mass, with all bands and valleys, is 18.8 mₑ. Two bands meet at the edge, to within 5 meV.", "With spin–orbit coupling the valence top is at Γ, so the holes' masses may differ from these."], "on_the_method": {"known_error": "We have no test on bands as narrow as its electrons' and holes', whose masses depend strongly on the functional, and whose real carriers often hop as small polarons."}}, "run_times": {"this_property": ["r²SCAN single point with band energies, 2 runs (18 atoms, 75 k-points): 24 s (bands at 2 k-points) and 32 s (bands at 30 k-points) on 4 vCPUs (Intel Xeon).", "r²SCAN single point with band energies, 4 runs (18 atoms, 75 k-points): from 13 s (bands at 153 k-points) to 35 s (bands at 320 k-points) on 16 vCPUs (Intel Xeon), summing to 87 s.", "BoltzTraP2, band interpolation and Boltzmann transport (18 atoms, 10 bands, 357 irreducible k-points): 9 s on 4 vCPUs (AMD EPYC).", "Together these used 28 vCPU-minutes."]}}